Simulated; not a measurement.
{"subject": "Diffusion of O along the coincidence interface of Cu(111) with O-terminated α-Al2O3(0001)", "series": ["Solutes and the host's own atoms diffusing along the coincidence interface of Cu(111) with O-terminated α-Al2O3(0001), in which the moving element changes", "Diffusion of O along interfaces of Cu (fcc), in which the liner or cap changes"], "method": "Plane-wave PAW r²SCAN, at a cutoff of 540 eV, with no spin–orbit coupling, zero-point energy, tunnelling or entropy. The periodic cell has 182 sites and one defect, 9.1 Å from its images. Its size is fixed, as are the atoms at its second interface, 13.9 Å away through the Cu and 10.3 Å on the other side. The perfect crystal's cell has 108 sites, and meshes that are about as dense. A learned potential proposed the defect's forms and the hops between them, some of several atoms at once, from 4.5 Å into the Cu, where heights are negative, to 1.0 Å beyond the interface. The guest wasn't tried on the sites of the Al2O3 or inside that, where it may lie lower. An optimiser of ours then relaxed on r²SCAN's forces the forms that might be lowest, and the forms and saddles of the lowest routes, aiming at 0.03 eV/Å, on 6 k-points and with a Gaussian smearing of 0.25 eV. Those runs had no spin. For some lesser hop it found only a path that stays under the route's top, and no saddle. Hops in which atoms pass from site to site in a ring round the cell were left out. Each relaxed hop was traced from end to end, in steps that move no atom by more than about 1 Å, so a short one may have no points but its ends and its top. No frequencies were calculated. Each energy is a single point on 36 k-points, with a search for lower electronic states, extrapolated from a smearing of 0.15 eV. There the program solves a few k-points and interpolates to the rest, and the search's trials take a coarser mesh. The other methods are such single points on r²SCAN's deciding structures, on 36 k-points, scaled to their own volume of Cu: PBEsol (510 eV, lengths × 0.9964) and RPBE (510 eV, lengths × 1.0269). Lengths, charges and moments are r²SCAN's. A route is a chain of hops that carries O on without end, at least partly along the named direction, and its migration barrier is its highest point over that defect's lowest form. Each activation energy counts from the lowest state in its own cell, so where the interface binds the mover it can have a higher one than the crystal and still carry more. An activation energy adds the cost of forming that defect from the lowest state of O in the same cell, with the host's atoms taken from or given to the perfect crystal. O was made to travel only as an interstitial.", "known_errors": "In random cases without a gap, a second search, twice as hard and on another potential, changed the easiest direction's value by 0.03 eV on average (2% of the mean value), and by over 0.1 eV in 4 of 32, and the other direction's by 0.02 eV on average (1% of the mean value), and by over 0.1 eV in 3 of 32. In tests, mostly of metals' grain boundaries, a new search in a cell of about twice the area changed the easiest direction's value by 0.15 eV on average (8% of the mean value), and by over 0.1 eV in 7 of 12, and the other direction's by 0.13 eV on average (6% of the mean value), and by over 0.1 eV in 3 of 11. One ordered boundary or interface at 0 K isn't a real one, which is more disordered and has many routes.", "lab_check": "This sort missed its lab check, of activation energies along wires' interfaces. Differences between liners or caps were off by 0.39 eV, or 128% of their measured size. Real liners and caps are often amorphous, and ours are crystals.", "clean_interface": {"method": "r²SCAN", "surface_cells_of_wire_and_partner": [13, 4], "angle_between_their_shortest_lattice_vectors_deg": 13.9, "wire_strain_percent": 0, "partner_principal_strains_percent": [-4.2, -4.2], "wire_thickness_A": 13.9, "partner_thickness_A": 10.4, "wire_atoms_in_a_full_layer": 13, "wire_atoms_added_at_the_interface": -1, "wires_outer_layers": [{"atoms": 12, "spacing_from_the_partners_first_layer_A": 1.38}], "pairs_across_the_interface": {"Cu-Al": {"shortest_A": 2.83, "within_3.04_A": {"pairs_per_nm2": 25.0, "mean_A": 2.91}}, "Cu-O": {"shortest_A": 1.97, "within_2.38_A": {"pairs_per_nm2": 50.0, "mean_A": 2.06}}}, "work_of_parting_one_layer_within_the_wire_J_m2": 3.16, "found_by": "learned potentials' searches over translations and the number of the wire's atoms, with the lowest forms relaxed in r²SCAN. The orientation and termination were chosen, and the interface was kept sharp."}, "doubts": ["Some of these results are doubtful; see the notes after them."], "in_the_perfect_crystal": [{"defect": "O on a site", "searched": {"PET-MAD": {"starts": 5, "forms": 1}, "r²SCAN": {"forms": 1}}, "forms": [{"form": "A", "O": {"neighbours_A": {"Cu": [2.0, 2.0, 2.0, 2.0]}, "next_atom_beyond_those_A": 2.66, "Voronoi_volume_A3": 10.8, "from_the_nearest_Cu_site_A": 0.98, "Bader_charge_e": -1.06}, "over_the_lowest_form_eV": {"r²SCAN": 0.0}}], "lowest_form_over_the_lowest_state_of_O_here_eV": {"r²SCAN": 0.28, "PBEsol": 0.25, "RPBE": 0.21}}, {"defect": "O as an interstitial", "searched": {"PET-MAD": {"starts": 23, "forms": 2, "paths": 8}, "r²SCAN": {"forms": 2, "paths": 1}}, "forms": [{"form": "A", "O": {"neighbours_A": {"Cu": [1.96, 1.96, 1.96, 1.97, 1.97, 1.97]}, "next_atom_beyond_those_A": 3.13, "Voronoi_volume_A3": 7.6, "Bader_charge_e": -1.17}, "over_the_lowest_form_eV": {"r²SCAN": 0.0}}, {"form": "B", "O": {"neighbours_A": {"Cu": [1.85, 1.85, 1.85, 1.85]}, "next_atom_beyond_those_A": 2.99, "Voronoi_volume_A3": 9.1, "Bader_charge_e": -1.09}, "over_the_lowest_form_eV": {"r²SCAN": 0.46}}], "lowest_form_over_the_lowest_state_of_O_here_eV": {"r²SCAN": 0.0, "PBEsol": 0.0, "RPBE": 0.0}, "main_hops": [{"hop": 1, "between_forms": ["A", "B"], "atoms_that_move_A": [["O", 1.54]], "O_at_the_top": {"neighbours_A": {"Cu": [1.84, 1.84, 1.85, 2.1]}, "next_atom_beyond_those_A": 2.49, "Voronoi_volume_A3": 8.6, "Bader_charge_e": -1.1}, "top_over_its_two_ends_eV": {"r²SCAN": [0.59, 0.14]}, "top_over_the_lowest_form_eV": {"r²SCAN": 0.59}}], "lowest_route_in_any_direction": {"hops_in_a_repeat": 2, "repeat_A": 2.53, "highest_hop": 1, "migration_barrier_eV": {"r²SCAN": 0.59, "PBEsol": 0.57, "RPBE": 0.47}}}], "at_the_interface": [{"defect": "O on a site", "searched": {"PET-MAD": {"starts": 25, "forms": 9}, "r²SCAN": {"forms": 3}}, "forms": [{"form": "A", "O": {"height_A": -1.81, "neighbours_A": {"Cu": [1.92, 1.97, 1.97, 2.03, 2.04]}, "next_atom_beyond_those_A": 2.91, "Voronoi_volume_A3": 10.4, "from_the_nearest_Cu_site_A": 1.25, "Bader_charge_e": -1.11, "moment_muB": 0.11}, "over_the_lowest_form_eV": {"r²SCAN": 0.0}}, {"form": "B", "O": {"height_A": -1.67, "neighbours_A": {"Cu": [1.89, 1.9, 1.95, 1.95, 2.07]}, "next_atom_beyond_those_A": 2.8, "Voronoi_volume_A3": 9.4, "from_the_nearest_Cu_site_A": 1.4, "Bader_charge_e": -1.1, "moment_muB": 0.07}, "over_the_lowest_form_eV": {"r²SCAN": 0.1}}, {"form": "C", "O": {"height_A": -3.55, "neighbours_A": {"Cu": [1.94, 1.97, 1.97, 2.01, 2.02, 2.19]}, "next_atom_beyond_those_A": 2.99, "Voronoi_volume_A3": 8.3, "from_the_nearest_Cu_site_A": 1.45, "Bader_charge_e": -1.13, "moment_muB": 0.0}, "host_atoms_well_off_their_sites": 5, "over_the_lowest_form_eV": {"r²SCAN": 0.19}}], "lowest_form_over_the_lowest_state_of_O_here_eV": {"r²SCAN": 0.45, "PBEsol": 0.52, "RPBE": 0.37}}, {"defect": "O as an interstitial", "searched": {"PET-MAD": {"starts": 159, "forms": 29, "paths": 338}, "r²SCAN": {"forms": 6, "paths": 4, "further_tops_looked_at": 25}}, "forms": [{"form": "A", "O": {"height_A": -1.66, "neighbours_A": {"Cu": [2.02, 2.02, 2.02, 2.02, 2.02, 2.02]}, "next_atom_beyond_those_A": 2.79, "Voronoi_volume_A3": 8.6, "Bader_charge_e": -1.12, "moment_muB": 0.12}, "over_the_lowest_form_eV": {"r²SCAN": 0.0}}, {"form": "B", "O": {"height_A": -1.7, "neighbours_A": {"Cu": [1.9, 1.94, 1.94, 2.02, 2.07, 2.08]}, "next_atom_beyond_those_A": 2.81, "Voronoi_volume_A3": 8.3, "Bader_charge_e": -1.14, "moment_muB": 0.09}, "over_the_lowest_form_eV": {"r²SCAN": 0.2}}, {"form": "C", "O": {"height_A": -1.73, "neighbours_A": {"Cu": [1.92, 1.94, 1.94, 1.97, 2.03]}, "next_atom_beyond_those_A": 2.42, "Voronoi_volume_A3": 8.5, "Bader_charge_e": -1.12, "moment_muB": 0.06}, "over_the_lowest_form_eV": {"r²SCAN": 0.69}}, {"form": "D", "O": {"height_A": -1.55, "neighbours_A": {"Cu": [1.88, 1.9, 1.91, 2.01, 2.13]}, "next_atom_beyond_those_A": 2.46, "Voronoi_volume_A3": 8.4, "Bader_charge_e": -1.1, "moment_muB": 0.11}, "over_the_lowest_form_eV": {"r²SCAN": 0.7}}, {"form": "E", "O": {"height_A": -1.6, "neighbours_A": {"Cu": [1.88, 1.9, 1.97, 2.04, 2.16, 2.17]}, "next_atom_beyond_those_A": 2.67, "Voronoi_volume_A3": 8.2, "Bader_charge_e": -1.11, "moment_muB": 0.1}, "over_the_lowest_form_eV": {"r²SCAN": 0.72}}], "lowest_form_over_the_lowest_state_of_O_here_eV": {"r²SCAN": 0.0, "PBEsol": 0.0, "RPBE": 0.0}, "main_hops": [{"hop": 1, "between_forms": ["C", "E"], "atoms_that_move_A": [["O", 0.84]], "O_at_the_top": {"height_A": -1.6, "neighbours_A": {"Cu": [1.9, 1.9, 1.97, 2.02, 2.08]}, "next_atom_beyond_those_A": 2.52, "Voronoi_volume_A3": 8.3, "Bader_charge_e": -1.11, "moment_muB": 0.11}, "top_over_its_two_ends_eV": {"r²SCAN": [0.07, 0.04]}, "top_over_the_lowest_form_eV": {"r²SCAN": 0.76}}, {"hop": 2, "between_forms": ["B", "A"], "atoms_that_move_A": [["O", 2.56]], "O_at_the_top": {"height_A": -1.9, "neighbours_A": {"Cu": [1.9, 1.92, 1.92, 1.94, 1.97]}, "next_atom_beyond_those_A": 2.51, "Voronoi_volume_A3": 8.3, "Bader_charge_e": -1.13, "moment_muB": 0.05}, "top_over_its_two_ends_eV": {"r²SCAN": [0.77, 0.97]}, "top_over_the_lowest_form_eV": {"r²SCAN": 0.97}}, {"hop": 3, "between_forms": ["B", "D"], "atoms_that_move_A": [["O", 2.71]], "O_at_the_top": {"height_A": -1.77, "neighbours_A": {"Cu": [1.86, 1.87, 1.98, 2.01]}, "next_atom_beyond_those_A": 2.31, "Voronoi_volume_A3": 8.7, "Bader_charge_e": -1.12, "moment_muB": 0.06}, "top_over_its_two_ends_eV": {"r²SCAN": [1.09, 0.59]}, "top_over_the_lowest_form_eV": {"r²SCAN": 1.29}}], "lowest_route_along_[-101]": {"highest_hop": 3, "migration_barrier_eV": {"r²SCAN": 1.29, "PBEsol": 1.24, "RPBE": 0.98}}, "lowest_route_along_[1-21]": {"highest_hop": 3, "migration_barrier_eV": {"r²SCAN": 1.29, "PBEsol": 1.24, "RPBE": 0.98}}}], "result": {"in the perfect crystal": {"carried_in_r²SCAN_by": "O as an interstitial", "activation_energy_eV": {"r²SCAN": 0.59, "PBEsol": 0.57, "RPBE": 0.47}}, "along [-101]": {"carried_in_r²SCAN_by": "O as an interstitial", "activation_energy_eV": {"r²SCAN": 1.29, "PBEsol": 1.24, "RPBE": 0.98}}, "along [1-21]": {"carried_in_r²SCAN_by": "O as an interstitial", "activation_energy_eV": {"r²SCAN": 1.29, "PBEsol": 1.24, "RPBE": 0.98}}, "segregation_energy_eV_negative_if_bound": {"r²SCAN": -1.32, "PBEsol": -1.13, "RPBE": -1.04}, "easiest_top_over_the_lowest_state_in_the_perfect_crystal_eV": {"r²SCAN": -0.03, "PBEsol": 0.11, "RPBE": -0.05}, "easiest_direction_less_the_perfect_crystal_eV": {"r²SCAN": 0.7, "PBEsol": 0.67, "RPBE": 0.52}, "agreement": "The methods agree on the sign. In r²SCAN, PBEsol and RPBE the activation energy is higher along the interface. They span 0.18 eV, or 26% of the largest.", "with_the_segregation_energy_counted": {"about": "That difference plus the segregation energy is the change in the activation energy of the flux of O, while it's dilute and in equilibrium with the perfect crystal. A strongly bound one soon fills its sites, and then gains less.", "easiest_direction_less_the_perfect_crystal_eV": {"r²SCAN": -0.63, "PBEsol": -0.46, "RPBE": -0.52}, "agreement": "The methods agree on the sign. In r²SCAN, PBEsol and RPBE that flux has a lower activation energy along the interface. They span 0.17 eV, or 27% of the largest."}, "log10_rates": {"about": "The common logarithm of (kT/h) exp(−E/kT), per second, with that activation energy as E. The prefactor is assumed, and entropies and correlation are left out, so it may be off by a few powers of ten.", "at_100_C": {"easiest direction": {"r²SCAN": -4.5, "PBEsol": -3.9, "RPBE": -0.3, "spread": 4.2}, "perfect crystal": {"r²SCAN": 4.9, "PBEsol": 5.2, "RPBE": 6.5, "spread": 1.6}}, "at_400_C": {"easiest direction": {"r²SCAN": 3.5, "PBEsol": 3.9, "RPBE": 5.8, "spread": 2.3}, "perfect crystal": {"r²SCAN": 8.7, "PBEsol": 8.9, "RPBE": 9.6, "spread": 0.9}}}}, "structures": {"of": "O as an interstitial, at the interface, relaxed in r²SCAN", "cell_A": [[8.8491, 2.1896, 0.0], [-6.3208, 6.5688, 0.0], [-5.0566, 1.4597, 24.2337]], "interface_at_z_A": 12.12, "symbols": "Cu Cu Cu Cu Cu Cu Cu Cu Cu Cu Cu Cu Cu Al Al Al Al Al Al Al Al O O O O O O O O O O O O Cu Cu Cu Cu Cu Cu Cu Cu Cu Cu Cu Cu Cu Cu Cu Cu Cu Cu Cu Cu Cu Cu Cu Cu Cu Cu Cu Cu Cu Cu Cu Cu Cu Cu Cu Cu Cu Cu Cu Cu Cu Cu Cu Cu Cu Cu Cu Cu Cu Cu Cu Cu Cu Cu Cu Cu Cu Cu Cu Cu Cu Cu Cu Cu Cu Cu Cu Cu Cu Cu Cu Cu Cu Cu Cu Cu Cu O O O O O O O O O O O O Al Al Al Al Al Al Al Al O O O O O O O O O O O O Al Al Al Al Al Al Al Al O O O O O O O O O O O O Al Al Al Al Al Al Al Al O O O O O O O O O O O O O", "lowest_form_A": [[0.54, 5.31, 23.06], [-0.72, 7.82, 23.06], [-10.75, 7.73, 23.36], [-5.76, 3.24, 23.26], [-6.77, 5.47, 23.06], [-8.15, 7.62, 23.26], [-3.16, 3.28, 22.77], [-4.36, 5.44, 23.36], [-5.64, 7.64, 23.36], [-0.69, 3.24, 23.36], [-1.9, 5.55, 23.26], [-3.17, 7.71, 23.36], [1.86, 3.24, 23.36], [-1.27, 5.08, 20.46], [-4.42, 8.39, 20.48], [-5.67, 4.02, 20.46], [-8.87, 7.31, 20.46], [-0.6, 2.54, 20.69], [-3.8, 5.86, 20.69], [3.78, 3.62, 20.69], [0.63, 6.93, 20.71], [-2.06, 2.12, 21.67], [-5.86, 8.05, 21.61], [-0.28, 4.02, 21.67], [-5.24, 5.41, 21.67], [-2.7, 4.81, 21.67], [-3.42, 7.31, 21.61], [2.32, 3.23, 21.61], [-1.44, 9.17, 21.67], [-4.72, 2.91, 21.67], [-0.77, 6.4, 21.75], [1.79, 5.98, 21.75], [-7.97, 6.22, 21.75], [6.92, 3.3, 1.06], [-3.16, 3.28, 0.86], [-4.42, 5.45, 1.05], [0.63, 1.13, 1.04], [-0.65, 3.28, 1.05], [-1.9, 5.43, 1.06], [3.12, 1.06, 1.04], [1.94, 3.26, 1.04], [0.65, 5.46, 1.13], [-0.65, 7.65, 1.13], [4.44, 3.29, 1.05], [3.19, 5.49, 1.06], [1.89, 7.68, 1.13], [-0.64, 0.38, 3.13], [-1.91, 2.57, 3.09], [-3.17, 4.72, 3.09], [-4.44, 6.92, 3.1], [0.64, 2.57, 3.1], [-0.64, 4.74, 3.14], [-1.92, 6.91, 3.13], [3.17, 2.54, 3.1], [1.92, 4.73, 3.13], [0.63, 6.93, 3.17], [5.7, 2.55, 3.14], [4.45, 4.74, 3.09], [3.16, 6.92, 3.14], [-1.91, 4.02, 5.18], [-3.18, 6.19, 5.16], [1.9, 1.82, 5.14], [0.63, 4.02, 5.17], [-0.64, 6.21, 5.2], [4.44, 1.82, 5.17], [3.18, 4.0, 5.16], [1.9, 6.18, 5.2], [0.65, 8.4, 5.2], [5.71, 4.01, 5.18], [-4.42, 3.99, 5.18], [-5.69, 6.19, 5.17], [-0.63, 1.84, 5.16], [-0.66, 3.3, 7.23], [-1.91, 5.5, 7.26], [-3.14, 7.67, 7.19], [1.88, 3.28, 7.19], [0.6, 5.47, 7.25], [-0.6, 7.69, 7.25], [4.47, 3.3, 7.23], [3.15, 5.43, 7.26], [1.92, 7.62, 7.25], [-1.86, 1.09, 7.26], [-3.15, 3.28, 7.26], [-4.42, 5.42, 7.23], [0.64, 1.07, 7.19], [0.52, 2.53, 9.18], [-0.69, 4.74, 9.36], [-1.82, 7.02, 9.28], [3.22, 2.66, 9.18], [1.78, 4.75, 9.28], [0.64, 6.93, 9.34], [5.73, 2.6, 9.36], [4.4, 4.79, 9.34], [-5.65, 4.68, 9.36], [-6.9, 6.82, 9.28], [-1.92, 2.5, 9.34], [-3.1, 4.74, 9.34], [-4.34, 6.83, 9.18], [-2.75, 8.71, 11.54], [0.78, 3.11, 11.54], [0.37, 5.49, 11.4], [2.82, 4.75, 11.41], [2.02, 7.42, 11.4], [-0.48, 7.88, 11.4], [5.34, 4.06, 11.42], [-4.2, 4.28, 11.42], [-4.98, 6.77, 11.54], [-1.1, 1.15, 11.41], [-1.76, 3.68, 11.42], [-2.34, 6.12, 11.42], [-3.47, 7.21, 12.81], [-0.76, 6.5, 12.81], [4.85, 2.64, 12.83], [-0.29, 3.97, 12.83], [2.44, 3.23, 12.81], [1.7, 5.94, 12.81], [0.96, 8.35, 12.81], [-5.19, 5.42, 12.83], [0.4, 1.58, 12.81], [4.16, 5.06, 12.85], [-2.04, 2.15, 12.84], [-2.74, 4.81, 12.85], [-1.26, 5.11, 13.83], [-4.42, 8.39, 13.82], [-5.7, 4.01, 13.83], [-8.84, 7.29, 13.83], [3.79, 3.65, 14.07], [0.63, 6.93, 14.05], [-0.64, 2.54, 14.07], [-3.79, 5.83, 14.07], [-0.38, 8.11, 15.04], [-3.04, 8.74, 15.04], [-2.26, 6.12, 15.05], [2.78, 4.83, 15.05], [0.12, 5.46, 15.04], [0.9, 2.84, 15.04], [-4.81, 7.02, 15.04], [-7.47, 7.64, 15.05], [-6.69, 5.03, 15.04], [-1.64, 3.73, 15.05], [-4.31, 4.37, 15.05], [-3.52, 1.74, 15.05], [-1.89, 7.66, 15.93], [1.26, 4.37, 15.93], [-6.32, 6.56, 15.93], [-3.16, 3.28, 15.93], [-1.26, 5.11, 16.4], [-4.42, 8.39, 16.39], [-5.69, 4.01, 16.4], [-8.85, 7.29, 16.4], [-2.77, 4.63, 17.25], [-0.1, 4.04, 17.25], [-0.92, 6.65, 17.26], [-5.94, 7.91, 17.24], [-3.26, 7.32, 17.24], [2.24, 3.37, 17.24], [1.65, 5.73, 17.26], [-4.52, 2.94, 17.25], [-5.35, 5.55, 17.25], [-1.5, 9.01, 17.25], [-7.69, 6.22, 17.26], [-2.18, 2.27, 17.25], [-0.63, 2.55, 18.13], [-3.79, 5.84, 18.13], [3.79, 3.64, 18.13], [0.63, 6.93, 18.14], [-1.9, 7.66, 18.6], [1.27, 4.37, 18.6], [-6.32, 6.57, 18.6], [-3.16, 3.28, 18.59], [0.23, 5.56, 19.49], [-2.4, 6.15, 19.46], [-1.61, 3.58, 19.46], [-2.94, 8.86, 19.43], [0.75, 2.87, 19.43], [-4.76, 6.87, 19.43], [-4.2, 4.47, 19.46], [-6.84, 5.08, 19.49], [2.82, 4.7, 19.46], [-7.38, 7.75, 19.46], [-3.68, 1.78, 19.46], [-0.35, 7.96, 19.49], [1.9, 1.82, 10.46]], "top_of_the_easiest_route_A": [[0.54, 5.31, 23.06], [-0.72, 7.82, 23.06], [-10.75, 7.73, 23.36], [-5.76, 3.24, 23.26], [-6.77, 5.47, 23.06], [-8.15, 7.62, 23.26], [-3.16, 3.28, 22.77], [-4.36, 5.44, 23.36], [-5.64, 7.64, 23.36], [-0.69, 3.24, 23.36], [-1.9, 5.55, 23.26], [-3.17, 7.71, 23.36], [1.86, 3.24, 23.36], [-1.27, 5.08, 20.46], [-4.42, 8.39, 20.48], [-5.67, 4.02, 20.46], [-8.87, 7.31, 20.46], [-0.6, 2.54, 20.69], [-3.8, 5.86, 20.69], [3.78, 3.62, 20.69], [0.63, 6.93, 20.71], [-2.06, 2.12, 21.67], [-5.86, 8.05, 21.61], [-0.28, 4.02, 21.67], [-5.24, 5.41, 21.67], [-2.7, 4.81, 21.67], [-3.42, 7.31, 21.61], [2.32, 3.23, 21.61], [-1.44, 9.17, 21.67], [-4.72, 2.91, 21.67], [-0.77, 6.4, 21.75], [1.79, 5.98, 21.75], [-7.97, 6.22, 21.75], [7.0, 3.21, 1.07], [-3.09, 3.2, 0.86], [-4.35, 5.37, 1.05], [0.7, 1.05, 1.06], [-0.58, 3.2, 1.06], [-1.82, 5.35, 1.04], [3.21, 0.98, 1.06], [2.01, 3.17, 1.02], [0.72, 5.38, 1.13], [-0.57, 7.56, 1.13], [4.51, 3.22, 1.05], [3.26, 5.41, 1.06], [1.97, 7.6, 1.13], [-0.48, 0.22, 3.14], [-1.74, 2.4, 3.1], [-3.02, 4.54, 3.07], [-4.29, 6.75, 3.12], [0.81, 2.4, 3.1], [-0.48, 4.56, 3.12], [-1.76, 6.74, 3.12], [3.32, 2.38, 3.09], [2.07, 4.58, 3.12], [0.78, 6.76, 3.16], [5.84, 2.39, 3.13], [4.6, 4.58, 3.08], [3.31, 6.77, 3.14], [-1.66, 3.76, 5.17], [-2.94, 5.92, 5.16], [2.14, 1.57, 5.16], [0.89, 3.77, 5.18], [-0.41, 5.93, 5.16], [4.65, 1.56, 5.15], [3.41, 3.77, 5.15], [2.12, 5.97, 5.21], [0.86, 8.16, 5.17], [5.94, 3.78, 5.14], [-4.2, 3.76, 5.17], [-5.47, 5.95, 5.21], [-0.37, 1.6, 5.16], [-0.28, 2.95, 7.25], [-1.59, 5.11, 7.25], [-2.83, 7.29, 7.2], [2.25, 2.92, 7.22], [0.93, 5.12, 7.26], [-0.33, 7.29, 7.16], [4.78, 2.97, 7.17], [3.43, 5.16, 7.23], [2.17, 7.36, 7.3], [-1.53, 0.82, 7.17], [-2.84, 2.97, 7.22], [-4.14, 5.13, 7.27], [0.98, 0.76, 7.25], [1.13, 2.06, 9.37], [-0.26, 4.26, 9.36], [-1.38, 6.48, 9.3], [3.7, 2.07, 9.18], [2.23, 4.21, 9.27], [1.08, 6.42, 9.35], [6.36, 1.99, 9.08], [4.7, 4.46, 9.21], [-5.37, 4.34, 9.37], [-6.43, 6.55, 9.37], [-1.47, 2.17, 9.29], [-2.79, 4.36, 9.32], [-3.93, 6.51, 9.33], [-3.25, 8.86, 11.43], [0.74, 3.16, 11.46], [0.12, 5.54, 11.4], [2.59, 4.92, 11.47], [2.05, 7.41, 11.42], [-0.72, 7.94, 11.48], [5.0, 4.26, 11.65], [-4.17, 4.51, 11.42], [-5.01, 7.02, 11.46], [-0.99, 1.13, 11.45], [-1.78, 3.65, 11.39], [-2.52, 6.34, 11.39], [-3.51, 7.33, 12.83], [-0.83, 6.6, 12.83], [4.74, 2.74, 12.86], [-0.35, 4.05, 12.83], [2.32, 3.35, 12.88], [1.63, 6.02, 12.84], [0.87, 8.41, 12.74], [-5.24, 5.5, 12.83], [0.38, 1.64, 12.84], [4.09, 5.16, 12.93], [-2.05, 2.19, 12.79], [-2.8, 4.91, 12.81], [-1.33, 5.17, 13.82], [-4.47, 8.47, 13.86], [-5.75, 4.11, 13.86], [-8.9, 7.36, 13.81], [3.73, 3.71, 14.12], [0.58, 7.0, 14.05], [-0.68, 2.61, 14.06], [-3.85, 5.9, 14.06], [-0.43, 8.17, 15.03], [-3.1, 8.8, 15.07], [-2.31, 6.18, 15.04], [2.73, 4.9, 15.08], [0.07, 5.52, 15.04], [0.84, 2.89, 15.07], [-4.85, 7.08, 15.06], [-7.52, 7.7, 15.03], [-6.75, 5.1, 15.05], [-1.7, 3.79, 15.04], [-4.36, 4.44, 15.07], [-3.56, 1.8, 15.06], [-1.93, 7.71, 15.94], [1.22, 4.43, 15.94], [-6.36, 6.62, 15.94], [-3.2, 3.34, 15.94], [-1.3, 5.15, 16.39], [-4.46, 8.43, 16.41], [-5.72, 4.05, 16.42], [-8.88, 7.34, 16.39], [-2.8, 4.66, 17.25], [-0.13, 4.08, 17.26], [-0.94, 6.68, 17.26], [-5.97, 7.95, 17.25], [-3.28, 7.35, 17.25], [2.21, 3.41, 17.26], [1.62, 5.77, 17.27], [-4.55, 2.98, 17.26], [-5.38, 5.59, 17.26], [-1.53, 9.04, 17.25], [-7.72, 6.26, 17.26], [-2.21, 2.31, 17.25], [-0.65, 2.58, 18.13], [-3.82, 5.86, 18.13], [3.77, 3.67, 18.13], [0.61, 6.96, 18.14], [-1.92, 7.67, 18.6], [1.25, 4.39, 18.6], [-6.34, 6.59, 18.6], [-3.18, 3.3, 18.59], [0.22, 5.58, 19.49], [-2.4, 6.16, 19.46], [-1.62, 3.59, 19.46], [-2.96, 8.87, 19.43], [0.74, 2.88, 19.43], [-4.77, 6.88, 19.44], [-4.21, 4.49, 19.46], [-6.85, 5.09, 19.49], [2.81, 4.71, 19.46], [-7.39, 7.76, 19.46], [-3.69, 1.8, 19.46], [-0.36, 7.96, 19.49], [-0.87, 9.6, 10.34]]}, "notes_on_the_results": {"doubts": ["For O on a site, at the interface: the final single point at its lowest form is magnetic, which lowers it by 0.13 eV in r²SCAN, and it wasn't relaxed in that state.", "For O as an interstitial, at the interface: at its highest point in either direction the two sides have sheared by 0.6 Å, which one defect couldn't do to a wide interface, so that barrier may depend on the cell's width.", "For O as an interstitial, at the interface: the final single point at its lowest form is magnetic, which lowers it by 0.15 eV in r²SCAN, and it wasn't relaxed in that state.", "For O as an interstitial, at the interface: the final single point at its highest point along [-101] is magnetic, which lowers it by 0.07 eV in r²SCAN, and it wasn't relaxed in that state.", "For O as an interstitial, at the interface: the final single point at its highest point along [1-21] is magnetic, which lowers it by 0.07 eV in r²SCAN, and it wasn't relaxed in that state."]}, "run_times": ["search for forms and paths on the learned potential PET-MAD, 20 runs (108 to 183 atoms): 1 to 4,575 s each on 8 vCPUs (AMD EPYC, AMD EPYC 9755, Intel Xeon).", "search for forms and paths on the learned potential PET-MAD (183 atoms): 4,838 s on 16 vCPUs (AMD EPYC 9755).", "force constants on the learned potential PET-MAD, from which DFT's optimiser starts, 8 runs (182 to 183 atoms): 64 to 301 s each on 8 vCPUs (AMD EPYC 9755).", "r²SCAN relaxations of forms, paths and saddles in the DFT code, 15 runs (182 to 183 atoms): 11 to 172 s each on one H100.", "r²SCAN single point, with a search for lower electronic states, in the DFT code, 16 runs (108 to 183 atoms): 37 to 142 s each on one H100.", "PBEsol stresses of the perfect crystal, for its lattice, in the DFT code (1 atoms): 4 s on 16 vCPUs (AMD EPYC).", "PBEsol single point, with a search for lower electronic states, in the DFT code, 6 runs (108 to 183 atoms): 23 to 73 s each on one H100.", "RPBE stresses of the perfect crystal, for its lattice, in the DFT code (1 atoms): 5 s on 16 vCPUs (AMD EPYC).", "RPBE single point, with a search for lower electronic states, in the DFT code, 6 runs (108 to 183 atoms): 26 to 124 s each on one H100.", "r²SCAN single point, with a search for lower electronic states, in the DFT code, in which at least one calculation stopped for want of memory (182 atoms): 1,941 s on 16 vCPUs (AMD EPYC).", "r²SCAN single point, with a search for lower electronic states, in the DFT code (182 atoms): 116 s on one H200.", "PBEsol single point, with a search for lower electronic states, in the DFT code, 2 runs (108 to 182 atoms): 281 to 1,057 s each on 16 vCPUs (AMD EPYC).", "RPBE single point, with a search for lower electronic states, in the DFT code, 2 runs (108 to 182 atoms): 298 to 1,098 s each on 16 vCPUs (AMD EPYC).", "r²SCAN relaxations of forms, paths and saddles in the DFT code, 4 runs (108 to 109 atoms): 211 to 590 s each on 8 vCPUs (AMD EPYC, Intel Xeon).", "r²SCAN single point, with a search for lower electronic states, in the DFT code (108 atoms): 441 s on 16 vCPUs (AMD EPYC)."]}